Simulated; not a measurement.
{"formula": "Na3PaF7", "space_group": "Cm", "property": "electric field gradients and quadrupole couplings", "method": {"name": "r²SCAN", "program": "dft", "known_error": "In our tests on 74 crystals, none a known magnet or with a U, 83 quadrupole couplings lay typically 10% from the measured ones, but small ones can be far off, and in four salts with nearly degenerate d orbitals Fe's Mössbauer splittings were mostly 1.6 to 3 times too large."}, "notes": ["The gradients are for atoms at rest. Vzz is the tensor's principal value of largest size. A coupling is the size of eQVzz/h, for the isotope's tabulated quadrupole moment Q (Stone, IAEA, INDC(NDS)-0833, 2021). A site's number counts its element's sites in the structure's order.", "Spin–orbit coupling is left out, which can move the gradients at and beside Pa. In our tests it moved some heavy elements' by next to nothing, and Bi's in Bi₂Se₃ by over half.", "The gradients are those of the magnetic state, whose order, uneven filling of the orbitals or slight distortion can give a site a gradient or an asymmetry that the structure's symmetry forbids. Where it makes a site's atoms differ, the largest is given. An NQR line leaves out the hyperfine field of that order, which would split it.", "The remaining notes are on the crystal's structure and ground state.", "Few compounds of Pa have been made, so a missing competing phase is likelier than usual.", "A partly filled 5f shell has several states in r²SCAN, and a calculation can end in one that is up to 0.1 eV per atom above the lowest, with another gap and another ranking of the magnetic orders.", "r²SCAN puts the filled 5f levels of protactinium too high and the empty ones too low, so the real gap may be much wider than r²SCAN's, as it was by 1.5 to 2 eV in our tests of three dioxides.", "With spin–orbit coupling a gap in r²SCAN is usually too narrow, so it needn't be nearer the real one than the gap without.", "r²SCAN can choose the wrong magnetic order, or give one to a crystal that really has none."], "caution": "Some of these results are doubtful; see the notes after them.", "structure": {"cell": {"a": 7.798, "b": 7.989, "c": 6.58, "beta": 125.06}, "sites": [["Na", "2a", 0, 0, 0], ["Na", "4b", 0.025, 0.2707, 0.5835], ["Pa", "2a", 0.4822, 0, 0.0488], ["F", "2a", 0.1233, 0, 0.7599], ["F", "2a", 0.3583, 0, 0.2868], ["F", "2a", 0.6652, 0, 0.8818], ["F", "4b", 0.1759, 0.3055, 0.3279], ["F", "4b", 0.39, 0.241, 0.8287]], "relaxed_in": "r²SCAN", "starting_structure": "a calculated one from the Alexandria database"}, "values": {"sites": {"Na1": {"Vzz_1e21_V_per_m2": 0.98, "asymmetry": 0.61, "Vzz_axis": "at 85° to its shortest bond (to F)", "isotope": "23Na", "quadrupole_coupling_size_MHz": 2.46, "highest_NQR_line_MHz": 1.31}, "Na2": {"Vzz_1e21_V_per_m2": 0.86, "asymmetry": 0.83, "Vzz_axis": "at 74° to its shortest bond (to F)", "isotope": "23Na", "quadrupole_coupling_size_MHz": 2.17, "highest_NQR_line_MHz": 1.2}, "Pa": {"Vzz_1e21_V_per_m2": null}, "F1": {"Vzz_1e21_V_per_m2": 1.93, "asymmetry": 0.32}, "F2": {"Vzz_1e21_V_per_m2": 1.85, "asymmetry": 0.05}, "F3": {"Vzz_1e21_V_per_m2": -2.07, "asymmetry": 0.59}, "F4": {"Vzz_1e21_V_per_m2": -2.13, "asymmetry": 0.17}, "F5": {"Vzz_1e21_V_per_m2": 2.12, "asymmetry": 0.75}}}, "ground_state": {"method": "r²SCAN", "program": "dft", "energy_above_hull_meV_per_atom": 40, "magnetic_order": "ferromagnetic", "kind_of_order_is_decided_in_this_method": false}, "notes_on_the_results": {"notes": ["In 10²¹ V/m², Vzz comes out as +19.7 (asymmetry 0.18) at Pa. That isn't given as a value, since the f shell may be partly filled, and this calculation can't be relied on for which of its orbitals are filled.", "Where the asymmetry is near 1, Vzz's sign and axis say little.", "The remaining notes are on the crystal's structure and ground state.", "The ground state's moments on protactinium are the spins alone, without the orbital moments that spin–orbit coupling brings. The real moments on protactinium, and their order, may be quite different, or they may vanish.", "The magnetic order is undecided, since the lowest states are too close to rank with confidence."]}, "run_times": {"this_property": ["r²SCAN single point with electric field gradients (11 atoms, 252 k-points, spin-polarised): 30 s on 16 vCPUs (Intel Xeon)."]}}